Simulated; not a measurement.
{"what": "the Si 2p and O 1s XPS lines at a defect", "defect": "a vacancy of O", "place": "2.7 Å into the amorphous SiO₂ from interface 1, strained Si₀.₅Ge₀.₅(001) under SiO₂", "stack": "SiO₂ on strained Si₀.₅Ge₀.₅(001)", "series": ["XPS lines: the vacancy at site 204 in a stack of SiO₂ on Si(001) (model 3), and in stacks of the same bonding, by the channel's share of Ge", "XPS lines: the O vacancy in a stack of SiO₂ on strained Si₀.₅Ge₀.₅(001), by its depth at interface 1, strained Si₀.₅Ge₀.₅(001) under SiO₂"], "model": "The clean cell has 208 atoms and is 10.9 × 10.9 Å in the plane. It repeats 18 Å of Si₀.₅Ge₀.₅ and 12 Å of amorphous SiO₂, with no vacuum. In the plane the Si₀.₅Ge₀.₅ has r²SCAN's lattice constant of Si (a = 5.444 Å). The alloy is ordered, but its atoms that bond to the film's anions are all Si, and so are those that bear H. Its band edges are those of a 16-atom cell, which in r²SCAN lay within 0.06 eV (about 10% of the gap) of the mean of six random 64-atom ones. The film is one small, fully bonded network of about 2.2 g/cm³, which stands in for the glass. The channel's atoms with one, two and three bonds to O number 2, 5 and 2 at interface 1, and 2, 5 and 0 at interface 2. The cell has the bonds of a model of SiO₂ on Si(001). That is one of 48 networks that were annealed by switching bonds under a model of springs, with six H atoms on chosen sorts of site. The learned potential PET-MAD relaxed the lowest, and r²SCAN chose among eight for a low energy, a clean gap, a small field in the channel and a usual density. The cell was aged until 47 anneals and pushes with PET-MAD proposed nothing that r²SCAN put 0.01 eV lower. r²SCAN then relaxed its atoms and its period. A real interface has many local structures, and this is only one. The disorder of so small a cell leaves a built-in field of about 0.5 V/nm in the film, in HSE06, which shifts its levels with depth.", "method": "XPS binding energies by ΔSCF in VASP 6.6.1, with plane waves to 420 eV and PAW potentials, in the screened hybrid HSE06, the meta-GGA r²SCAN and the GGA PBEsol, each self-consistent. A binding energy is the total energy with one core electron taken from one atom, less the ground state's, with the atoms held. The valence electrons relax about the hole. The hole is spherical and has no spin, and the other core electrons are frozen, so there are no multiplets, spin–orbit splittings, satellites or widths. The structures were relaxed beforehand in our DFT code's HSE06. The runs have the one k-point (¼, ¼, ¼). The electron leaves the cell, and the hole's periodic images are removed by this study's own solution of Komsa and Pasquarello's model, with the layers' calculated optical permittivities. That leaves a lone hole at its nearest interface, with the thick layer on each side going on for ever, and with any layer of under 8.5 Å between them as it is. No layer has free carriers. The defect has the lowest form that a search found near its site, from starts that were built by rule or proposed by learned potentials. It's named as it was built, and its bonds show what it became. Only a few of the added and near atoms have a hole. Most near ones were picked for a bond to an added atom or for the largest change of their potential in our DFT code, so they aren't typical. Each charge has the spin that a search for lower electronic states found in our DFT code, and keeps it with the hole. Of the charges that stayed at the defect, those given are up to three that HSE06 has lowest as the Fermi level crosses the gap of Si₀.₅Ge₀.₅, with the one at its top, and the neutral one of a bare O vacancy. None under −4 was tried, and those over +4 only for some impurities and added protons. The defect's own images are removed by that model too, with static permittivities, and its cell is lined up with the clean stack at the far atoms. The PAW files are Ge_d_GW, H, O and Si_GW. VASP's warning from BRMIX comes once, as a charged cell's run starts from neutral atoms' densities, and is harmless there. Where mixing didn't settle, a run went on by direct minimisation, and any error from FEXCP is that first try's.", "known_errors": "Against measurements, this study's HSE06 values (r²SCAN's at metals) were off on average by 0.32 eV (28.4%) in 55 shifts of atoms at interfaces or defects (with the right sign in 50 of the 51 of 0.3 eV or more), 0.33 eV (12.1%) in 16 shifts between layers (with the right sign in 16 of the 16 of 0.3 eV or more) and 0.42 eV (42% of a typical shift of 1 eV) in 38 lines counted from another element's or from a metal's Fermi level. Our marks are 25% with nine right signs in ten for each of the first two groups, and 0.5 eV for the third. By those, the first misses. Without GeO₂'s values, whose miss led us to change Ge's PAW file, the first group was 0.29 eV (26.6%) off, and the first misses. 49 more measured values have no calculated one. A measured peak's assignment to a bonding is itself often inferred, and some were measured on another shell, as Ga's and Ge's 3d. Of the shifts in the first two groups, Si's 36 were 0.20 eV (10.8%) off; O's 12 were 0.50 eV (32.1%) off. As a test of the frozen core, HSE06's shifts between gas molecules were set against all-electron ΔSCF in PySCF: Si 2p was, on average over 5 shifts, 0.26 eV (12%) too large; O 1s was, on average over 15 shifts, 0.02 eV (1%) off. In r²SCAN, a cell of twice the area moved six shifts in three clean stacks by up to 0.04 eV (4% of a shift of 1 eV), and a 4 × 4 mesh of k-points by up to 0.01. A shift between two layers includes this model's interface dipole. Its error can only be judged from the band offsets, which have the functional's own error too. In our DFT code's HSE06 its barrier for electrons from Si₀.₅Ge₀.₅ into amorphous SiO₂, as a mean over its interfaces, is 0.70 eV (23%) under one laboratory's measurement. Over this study's defects the size checks average 0.02, 0.03 and 0.07 eV at charges 0, ±1 and ±2 (about 9, 3 and 6% of the initial-state changes), though far-reaching forms have none. At ±3 and ±4, where few have one, the correction for the defect's images averages 0.4 eV (25%). No higher charge has one, so those are the least sure. ", "conventions": "A shift is positive where the binding energy is higher, and counts from a layer's mean line in the clean stack: Si 2p from that of the Si₀.₅Ge₀.₅ and O 1s from that of the amorphous SiO₂. A mean line is that of the layer's regular inner atoms, with their mean initial state and the mean screening of up to three of them. A shift's initial-state part is that of the core's Kohn–Sham level in the ground state, and its final-state part is the rest, which comes from how the hole is screened. Each binding energy is calculated as a difference from the same line in a gas, and put on an absolute scale by the measured Si 2p at 107.3 eV in SiH₄ (as given in Ozaki, arXiv:1607.05544, 2016) and O 1s at 539.9 eV in H₂O (as given in Huang, J. Chem. Theory Comput., 20, 7990, 2024). A shift uses no measured value. The valence edge of Si₀.₅Ge₀.₅ is its bulk's, at the layer's middle in the clean stack, in each functional's own bands, and a crystal's includes spin–orbit coupling. Its distance from this cell's last filled level is our DFT code's, with r²SCAN's for PBEsol. A measurement from the Fermi level is higher by that level's height over the edge. An IAO charge is an atom's charge in our DFT code's intrinsic atomic orbitals, in HSE06, without the hole. Atoms keep their numbers in the clean stack. A depth counts from the plane that divides two layers, which an interface's own atoms can lie on either side of. Both interfaces are strained Si₀.₅Ge₀.₅(001) under SiO₂. Added atoms follow the last. A change is an atom's binding energy with the defect, less its own in the clean stack. Places in Å count from the defect's centre, with z across the layers. A size check is what a cell of twice the area, relaxed again, would add to a line's initial-state part, going by the potential at that atom in our DFT code's HSE06. The values don't include it.", "mean_lines_of_the_clean_stack": [{"line": "Si 2p", "layer": "Si₀.₅Ge₀.₅", "inner_atoms": 36, "of_which_a_hole_counts_in_the_mean": 1, "shift_eV": "the zero", "Si 2p binding energy from the valence edge of Si₀.₅Ge₀.₅, eV": {"HSE06": 99.67, "r²SCAN": 99.78, "PBEsol": 100.07}, "standard_deviation_of_their_initial_state_shifts_in_PBEsol_eV": 0.07, "slope_of_the_layer's_initial_state_shifts_along_z_in_PBEsol_eV_per_nm": -0.03, "part of the line that is screening by the other layers, in the continuum model, eV": 0.02}, {"line": "Si 2p", "layer": "amorphous SiO₂", "inner_atoms": 17, "of_which_a_hole_counts_in_the_mean": 3, "shift_eV": {"HSE06": 4.2, "r²SCAN": 4.3, "PBEsol": 3.9}, "Si 2p binding energy from the valence edge of Si₀.₅Ge₀.₅, eV": {"HSE06": 103.86, "r²SCAN": 104.08, "PBEsol": 103.98}, "standard_deviation_of_their_initial_state_shifts_in_PBEsol_eV": 0.23, "slope_of_the_layer's_initial_state_shifts_along_z_in_PBEsol_eV_per_nm": 0.69, "part of the line that is screening by the other layers, in the continuum model, eV": -0.24}, {"line": "O 1s", "layer": "amorphous SiO₂", "inner_atoms": 28, "of_which_a_hole_counts_in_the_mean": 3, "shift_eV": "the zero", "O 1s binding energy from the valence edge of Si₀.₅Ge₀.₅, eV": {"HSE06": 532.85, "r²SCAN": 533.13, "PBEsol": 533.27}, "standard_deviation_of_their_initial_state_shifts_in_PBEsol_eV": 0.15, "slope_of_the_layer's_initial_state_shifts_along_z_in_PBEsol_eV_per_nm": 0.69, "part of the line that is screening by the other layers, in the continuum model, eV": -0.24}], "the_same_atoms_in_the_clean_stack": [{"atom": "Si131", "place": "1.2 Å into the amorphous SiO₂ from interface 1", "bonds_angstrom": {"O190": 1.61, "O204": 1.615, "O196": 1.624, "O191": 1.629}, "iao_charge": 1.83, "Si 2p shift, eV": {"HSE06": 3.75, "r²SCAN": 3.85, "PBEsol": 3.45}, "parts_of_PBEsol's_shift_eV": {"initial_state": 1.55, "final_state": 1.9}}, {"atom": "Si134", "place": "3.6 Å into the amorphous SiO₂ from interface 1", "bonds_angstrom": {"O145": 1.605, "O204": 1.615, "O192": 1.621, "O179": 1.622}, "iao_charge": 1.84, "Si 2p shift, eV": {"HSE06": 3.85, "r²SCAN": 3.95, "PBEsol": 3.57}, "parts_of_PBEsol's_shift_eV": {"initial_state": 1.23, "final_state": 2.34}}, {"atom": "O192", "place": "3.0 Å into the amorphous SiO₂ from interface 1", "bonds_angstrom": {"Si134": 1.621, "Si138": 1.625}, "bond_angles_degrees": [132], "iao_charge": -0.92, "O 1s shift, eV": {"HSE06": -0.17, "r²SCAN": -0.18, "PBEsol": -0.18}, "parts_of_PBEsol's_shift_eV": {"initial_state": -0.07, "final_state": -0.11}}], "with_the_defect": [{"charge": "0", "net_spin_moment_mu_B": 0, "Fermi levels at which our DFT code's HSE06 has it lowest of the charges that stayed at the defect, in eV over the valence edge of Si₀.₅Ge₀.₅ where that layer comes nearest, in a gap of 0.74 eV": [0.0, 0.74], "place": "2.7 Å into the amorphous SiO₂ from interface 1", "new_bonds_angstrom": {"Si131–Si134": 2.41}, "atoms_with_a_hole": [{"atom": "Si131", "which": "1.5 Å from the defect's centre", "place": "1.3 Å into the amorphous SiO₂ from interface 1", "bonds_angstrom": {"O190": 1.631, "O196": 1.633, "O191": 1.648, "Si134": 2.406}, "iao_charge": 1.37, "Si 2p shift, eV": {"HSE06": 3.12, "r²SCAN": 3.16, "PBEsol": 2.85}, "parts_of_PBEsol's_shift_eV": {"initial_state": 1.37, "final_state": 1.48}, "change_eV": {"HSE06": -0.63, "r²SCAN": -0.69, "PBEsol": -0.6}, "parts_of_PBEsol's_change_eV": {"initial_state": -0.18, "final_state": -0.42}, "size_check_eV": 0.01}, {"atom": "Si134", "which": "1.2 Å from the defect's centre", "place": "3.3 Å into the amorphous SiO₂ from interface 1", "bonds_angstrom": {"O145": 1.614, "O179": 1.638, "O192": 1.639, "Si131": 2.406}, "iao_charge": 1.4, "Si 2p shift, eV": {"HSE06": 3.12, "r²SCAN": 3.17, "PBEsol": 2.88}, "parts_of_PBEsol's_shift_eV": {"initial_state": 1.1, "final_state": 1.78}, "change_eV": {"HSE06": -0.72, "r²SCAN": -0.78, "PBEsol": -0.69}, "parts_of_PBEsol's_change_eV": {"initial_state": -0.13, "final_state": -0.56}, "size_check_eV": 0.0}, {"atom": "O192", "which": "2.5 Å from the defect's centre", "place": "2.8 Å into the amorphous SiO₂ from interface 1", "bonds_angstrom": {"Si138": 1.627, "Si134": 1.639}, "bond_angles_degrees": [132], "iao_charge": -0.92, "O 1s shift, eV": {"HSE06": -0.48, "r²SCAN": -0.49, "PBEsol": -0.49}, "parts_of_PBEsol's_shift_eV": {"initial_state": -0.12, "final_state": -0.37}, "change_eV": {"HSE06": -0.31, "r²SCAN": -0.31, "PBEsol": -0.31}, "parts_of_PBEsol's_change_eV": {"initial_state": -0.05, "final_state": -0.26}, "size_check_eV": 0.0}], "near_atoms_angstrom": {"Si134": [-0.21, 1.03, 0.62], "Si131": [-0.41, -0.33, -1.36], "O145": [0.54, 0.6, 1.98], "O190": [0.97, -0.85, -2.06], "O179": [-1.76, 1.35, 1.0], "O192": [0.48, 2.45, 0.18], "O191": [-1.43, -1.63, -1.33], "O196": [-1.05, 0.86, -2.27], "O183": [2.87, -1.02, 1.09], "Si121": [0.52, -0.16, 3.4], "Si126": [2.21, -2.21, 1.98], "O147": [1.27, -1.57, 3.13], "O166": [1.41, -3.32, 1.11], "O201": [-3.31, -1.78, 0.36], "Si125": [-3.01, -2.07, -1.21], "Si138": [-0.15, 3.88, -0.27], "Si122": [-2.45, 2.81, 1.19]}, "PBEsol's initial-state changes of the near atoms' lines, with no hole, eV": {"Si134 2p": -0.13, "Si131 2p": -0.18, "O145 1s": 0.05, "O190 1s": 0.1, "O179 1s": 0.04, "O192 1s": -0.05, "O191 1s": 0.01, "O196 1s": -0.04, "O183 1s": 0.06, "Si121 2p": 0.12, "Si126 2p": 0.05, "O147 1s": 0.01, "O166 1s": 0.04, "O201 1s": -0.05, "Si125 2p": 0.03, "Si138 2p": 0.0, "Si122 2p": 0.02}}], "agreement_of_the_functionals_on_the_changes": {"margin": 0.1, "all methods": {"on_each_atom's_sign": {"agree": 3, "disagree": 0}, "on_each_pair's_order": {"agree": 2, "disagree": 0, "too_close_to_tell": 1}}, "r²SCAN against HSE06": {"on_each_atom's_sign": {"agree": 3, "disagree": 0}, "on_each_pair's_order": {"agree": 2, "disagree": 0, "too_close_to_tell": 1}, "mean_difference": -0.04, "mean_absolute_difference_as_percent_of_the_mean_size": 7.2, "mean_absolute_difference_in_changes_between_atoms_as_percent_of_their_mean_size": 14.6}, "PBEsol against HSE06": {"on_each_atom's_sign": {"agree": 3, "disagree": 0}, "on_each_pair's_order": {"agree": 2, "disagree": 0, "too_close_to_tell": 1}, "mean_difference": 0.02, "mean_absolute_difference_as_percent_of_the_mean_size": 3.6, "mean_absolute_difference_in_changes_between_atoms_as_percent_of_their_mean_size": 7.3}}, "median minutes for one hole on 32 CPUs, with each functional starting from the last one's orbitals": {"PBEsol": 3.2, "r²SCAN": 3.9, "HSE06": 21.6}, "run_times": ["single points of the ground state in VASP, in PBEsol, then r²SCAN, then HSE06, 2 runs (207 to 208 atoms): 1,834 to 2,338 s each on 32 vCPUs (AMD EPYC).", "single points with a core hole in VASP, in PBEsol, then r²SCAN, then HSE06, 13 runs (207 to 208 atoms): 1,489 to 2,928 s each on 32 vCPUs (AMD EPYC, Intel Xeon)."]}